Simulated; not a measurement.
{"series": "H₂O splitting across Ga–O in amorphous films", "what_changes": "the film", "about": "These values are gathered from the members' own records, and the series may have further members that aren't given here. A pair of members is compared in the methods that have both. The methods disagree on it if two put it in opposite orders, each by more than any stated margin, and it's otherwise too close to tell if one is within that margin. Signs are counted likewise. A percentage is null where the mean size is within the margin. Agreement between methods doesn't show that they're right.", "quantities": [{"quantity": "the lowest energy of reaction, in eV", "methods_and_checks": ["Plane-wave PAW DFT in VASP 6.6.1, at Γ, in periodic amorphous cells with no surface, which a learned potential quenched or annealed and DFT relaxed. The learned potential PET-MAD searched the bonds, and r²SCAN+rVV10 repeated a few. The other methods are single points at its structures. A molecule H–Y splits across a bond M–X, to give M–Y and X–H. It reacts, with no second one to help it, and energies have no zero-point term. A top is a path's highest saddle, and its barrier counts from the lowest minimum found before it, inside the film. A lowest value is among the few bonds that DFT repeated, and a typical one is a mean over about three near the potential's median. Energies over the free gas include the strain of making room in a cell of fixed volume, which a surface would spare, and which can outweigh the bonds' own energies in a dense film or for a large molecule. At a metal, Y usually ends among several cations, of which M is only one and needn't be the nearest, so a film's different bonds can give much the same products. In a silicate X may have no second Si, so that the reaction there cuts no bridge between two Si. These reactions missed our thin check against measurements: the lowest energies of reaction were about 1.1 eV (530%) too low, the measured ones lay between our lowest and typical ones, and one of three orders was wrong. In small molecules all four functionals put such tops about 0.2 eV (15%) under CCSD(T)'s, so their agreement doesn't bound the error. A typical value is also unsure by about 0.2 eV (11 to 27%), from the choice of bonds. In films with a metal, a harder search moved values by up to 0.4 eV (about half their size), and a large molecule's typical ones by far more."], "members": [{"member": "amorphous Ga₂O₃", "note": "M and X stay bonded.", "r²SCAN+rVV10": -1.34, "r²SCAN": -1.05, "rev-vdW-DF2": -1.1, "PBE0-D3(BJ)": -1.13}, {"member": "amorphous InGaZnO₄", "note": "M and X stay bonded.", "r²SCAN+rVV10": -0.9, "r²SCAN": -0.58, "rev-vdW-DF2": -0.9, "PBE0-D3(BJ)": -0.57}], "agreement": {"margin": 0.1, "all methods": {"on_each_member's_sign": {"agree": 2, "disagree": 0}, "on_each_pair's_order": {"agree": 1, "disagree": 0}}, "r²SCAN against r²SCAN+rVV10": {"on_each_member's_sign": {"agree": 2, "disagree": 0}, "on_each_pair's_order": {"agree": 1, "disagree": 0}, "mean_difference": 0.305, "mean_absolute_difference_as_percent_of_the_mean_size": 27.2, "mean_absolute_difference_in_changes_between_members_as_percent_of_their_mean_size": 6.8}, "rev-vdW-DF2 against r²SCAN+rVV10": {"on_each_member's_sign": {"agree": 2, "disagree": 0}, "on_each_pair's_order": {"agree": 1, "disagree": 0}, "mean_difference": 0.12, "mean_absolute_difference_as_percent_of_the_mean_size": 10.7, "mean_absolute_difference_in_changes_between_members_as_percent_of_their_mean_size": 54.5}, "PBE0-D3(BJ) against r²SCAN+rVV10": {"on_each_member's_sign": {"agree": 2, "disagree": 0}, "on_each_pair's_order": {"agree": 1, "disagree": 0}, "mean_difference": 0.27, "mean_absolute_difference_as_percent_of_the_mean_size": 24.1, "mean_absolute_difference_in_changes_between_members_as_percent_of_their_mean_size": 27.3}}}, {"quantity": "a typical top over the free gas, in eV", "methods_and_checks": ["Plane-wave PAW DFT in VASP 6.6.1, at Γ, in periodic amorphous cells with no surface, which a learned potential quenched or annealed and DFT relaxed. The learned potential PET-MAD searched the bonds, and r²SCAN+rVV10 repeated a few. The other methods are single points at its structures. A molecule H–Y splits across a bond M–X, to give M–Y and X–H. It reacts, with no second one to help it, and energies have no zero-point term. A top is a path's highest saddle, and its barrier counts from the lowest minimum found before it, inside the film. A lowest value is among the few bonds that DFT repeated, and a typical one is a mean over about three near the potential's median. Energies over the free gas include the strain of making room in a cell of fixed volume, which a surface would spare, and which can outweigh the bonds' own energies in a dense film or for a large molecule. At a metal, Y usually ends among several cations, of which M is only one and needn't be the nearest, so a film's different bonds can give much the same products. In a silicate X may have no second Si, so that the reaction there cuts no bridge between two Si. These reactions missed our thin check against measurements: the lowest energies of reaction were about 1.1 eV (530%) too low, the measured ones lay between our lowest and typical ones, and one of three orders was wrong. In small molecules all four functionals put such tops about 0.2 eV (15%) under CCSD(T)'s, so their agreement doesn't bound the error. A typical value is also unsure by about 0.2 eV (11 to 27%), from the choice of bonds. In films with a metal, a harder search moved values by up to 0.4 eV (about half their size), and a large molecule's typical ones by far more."], "members": [{"member": "amorphous Ga₂O₃", "note": "It's over 3 bonds. The potential found a path of this reaction's own at only 15 of 24 random bonds. M and X stay bonded at 3 of them.", "r²SCAN+rVV10": 1.29, "r²SCAN": 1.57, "rev-vdW-DF2": 1.54, "PBE0-D3(BJ)": 1.46}, {"member": "amorphous InGaZnO₄", "note": "It's over 3 bonds. The potential found a path of this reaction's own at only 14 of 24 random bonds. M and X stay bonded at 3 of them. A doubt at one of them: With the gas taken from the path's start, the film relaxes to a form 0.33 eV over its first, so energies over the bare film may be too high by as much, and the barrier off by as much. A doubt at one of them: The path's stretches weren't all joined by saddles' own descents, so it may have a further hump.", "r²SCAN+rVV10": 1.23, "r²SCAN": 1.51, "rev-vdW-DF2": 1.54, "PBE0-D3(BJ)": 1.4}], "agreement": {"margin": 0.1, "all methods": {"on_each_member's_sign": {"agree": 2, "disagree": 0}, "on_each_pair's_order": {"agree": 0, "disagree": 0, "too_close_to_tell": 1}}, "r²SCAN against r²SCAN+rVV10": {"on_each_member's_sign": {"agree": 2, "disagree": 0}, "on_each_pair's_order": {"agree": 0, "disagree": 0, "too_close_to_tell": 1}, "mean_difference": 0.28, "mean_absolute_difference_as_percent_of_the_mean_size": 22.2, "mean_absolute_difference_in_changes_between_members_as_percent_of_their_mean_size": null}, "rev-vdW-DF2 against r²SCAN+rVV10": {"on_each_member's_sign": {"agree": 2, "disagree": 0}, "on_each_pair's_order": {"agree": 0, "disagree": 0, "too_close_to_tell": 1}, "mean_difference": 0.28, "mean_absolute_difference_as_percent_of_the_mean_size": 22.2, "mean_absolute_difference_in_changes_between_members_as_percent_of_their_mean_size": null}, "PBE0-D3(BJ) against r²SCAN+rVV10": {"on_each_member's_sign": {"agree": 2, "disagree": 0}, "on_each_pair's_order": {"agree": 0, "disagree": 0, "too_close_to_tell": 1}, "mean_difference": 0.17, "mean_absolute_difference_as_percent_of_the_mean_size": 13.5, "mean_absolute_difference_in_changes_between_members_as_percent_of_their_mean_size": null}}}, {"quantity": "a typical energy of reaction, in eV", "methods_and_checks": ["Plane-wave PAW DFT in VASP 6.6.1, at Γ, in periodic amorphous cells with no surface, which a learned potential quenched or annealed and DFT relaxed. The learned potential PET-MAD searched the bonds, and r²SCAN+rVV10 repeated a few. The other methods are single points at its structures. A molecule H–Y splits across a bond M–X, to give M–Y and X–H. It reacts, with no second one to help it, and energies have no zero-point term. A top is a path's highest saddle, and its barrier counts from the lowest minimum found before it, inside the film. A lowest value is among the few bonds that DFT repeated, and a typical one is a mean over about three near the potential's median. Energies over the free gas include the strain of making room in a cell of fixed volume, which a surface would spare, and which can outweigh the bonds' own energies in a dense film or for a large molecule. At a metal, Y usually ends among several cations, of which M is only one and needn't be the nearest, so a film's different bonds can give much the same products. In a silicate X may have no second Si, so that the reaction there cuts no bridge between two Si. These reactions missed our thin check against measurements: the lowest energies of reaction were about 1.1 eV (530%) too low, the measured ones lay between our lowest and typical ones, and one of three orders was wrong. In small molecules all four functionals put such tops about 0.2 eV (15%) under CCSD(T)'s, so their agreement doesn't bound the error. A typical value is also unsure by about 0.2 eV (11 to 27%), from the choice of bonds. In films with a metal, a harder search moved values by up to 0.4 eV (about half their size), and a large molecule's typical ones by far more."], "members": [{"member": "amorphous Ga₂O₃", "note": "It's over 3 bonds. The potential found a path of this reaction's own at only 15 of 24 random bonds. M and X stay bonded at 3 of them.", "r²SCAN+rVV10": -0.34, "r²SCAN": -0.05, "rev-vdW-DF2": -0.08, "PBE0-D3(BJ)": -0.15}, {"member": "amorphous InGaZnO₄", "note": "It's over 3 bonds. The potential found a path of this reaction's own at only 14 of 24 random bonds. M and X stay bonded at 3 of them. A doubt at one of them: With the gas taken from the path's start, the film relaxes to a form 0.33 eV over its first, so energies over the bare film may be too high by as much, and the barrier off by as much.", "r²SCAN+rVV10": 0.48, "r²SCAN": 0.76, "rev-vdW-DF2": 0.82, "PBE0-D3(BJ)": 0.65}], "agreement": {"margin": 0.1, "all methods": {"on_each_member's_sign": {"agree": 1, "disagree": 0, "too_close_to_tell": 1}, "on_each_pair's_order": {"agree": 1, "disagree": 0}}, "r²SCAN against r²SCAN+rVV10": {"on_each_member's_sign": {"agree": 1, "disagree": 0, "too_close_to_tell": 1}, "on_each_pair's_order": {"agree": 1, "disagree": 0}, "mean_difference": 0.285, "mean_absolute_difference_as_percent_of_the_mean_size": 69.5, "mean_absolute_difference_in_changes_between_members_as_percent_of_their_mean_size": 1.2}, "rev-vdW-DF2 against r²SCAN+rVV10": {"on_each_member's_sign": {"agree": 1, "disagree": 0, "too_close_to_tell": 1}, "on_each_pair's_order": {"agree": 1, "disagree": 0}, "mean_difference": 0.3, "mean_absolute_difference_as_percent_of_the_mean_size": 73.2, "mean_absolute_difference_in_changes_between_members_as_percent_of_their_mean_size": 9.8}, "PBE0-D3(BJ) against r²SCAN+rVV10": {"on_each_member's_sign": {"agree": 2, "disagree": 0}, "on_each_pair's_order": {"agree": 1, "disagree": 0}, "mean_difference": 0.18, "mean_absolute_difference_as_percent_of_the_mean_size": 43.9, "mean_absolute_difference_in_changes_between_members_as_percent_of_their_mean_size": 2.4}}}]}